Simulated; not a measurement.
{"formula": "Ca2Au2Ga3", "space_group": "C2/m", "property": "relaxed structure and formation energy", "method": {"name": "r²SCAN", "program": "our DFT code", "known_error": "On alloys and other crystals with few anions or none in our tests, it missed measured formation enthalpies by 0.05 eV per atom and volumes by 1.5% on average. Its competing phases and elements may have used any of our builds. Put on one zero, their energies agreed within 0.13 meV per atom in nine of ten, but about one magnetic run in fifty ended in another state."}, "notes": ["A learned potential took the relaxation's first steps, and DFT finished it. No distortion of lower symmetry was looked for, except any that an order of spins or orbitals brings, so the crystal may be unstable against one.", "The values with spin–orbit coupling rest on a further run, with no atom moved. All the others leave it out. In our tests on six compounds, our DFT code and VASP differed by 0.01 eV per atom on average in the coupling's effect on the formation energy.", "The hull is built from a list of measured and predicted phases of these elements, in the same method. Most of those were relaxed by a learned potential and then loosely by DFT, which in a few left the potential's cell as it was.", "In our tests the cohesive energies of 22 transition metals missed by 0.4 eV per atom on average, and a compound carries its elements' errors in proportion.", "The states at the Fermi level are averaged over about 0.1 eV.", "A label such as Ga1 counts that element's sites, in the structure's order.", "The formation energy is relative to fcc Ca, fcc Au and α-Ga.", "Our list of phases has no other structure of this formula, so none was compared."], "structure": {"cell": {"a": 10.537, "b": 4.407, "c": 6.823, "beta": 114.81}, "sites": [["Ca", "4i", 0.3474, 0, 0.2244], ["Au", "4i", 0.3587, 0, 0.7622], ["Ga", "2a", 0, 0, 0], ["Ga", "4i", 0.1029, 0, 0.4328]], "relaxed_in": "r²SCAN", "before_relaxation": {"source": "a calculated one from the Alexandria database", "space_group": "C2/m", "cell": {"a": 10.576, "b": 4.461, "c": 6.894, "beta": 113.66}, "sites": [["Ca", "4i", 0.3482, 0, 0.2247], ["Au", "4i", 0.357, 0, 0.7637], ["Ga", "2a", 0, 0, 0], ["Ga", "4i", 0.1043, 0, 0.4349]]}}, "values": {"formation_energy_eV_per_atom": -0.603, "energy_above_hull_meV_per_atom": 97, "cohesive_energy_eV_per_atom": 3.39, "band_gap_eV": 0.0, "states_at_fermi_level_per_eV_per_atom": 0.42, "unenhanced_sommerfeld_coefficient_mJ_per_K2_per_mol_of_atoms": 0.99, "density_g_per_cm3": 7.89, "volume_Å3_per_atom": 20.54, "magnetic_order": "none", "formation_energy_with_spin_orbit_eV_per_atom": -0.616, "band_gap_with_spin_orbit_eV": 0.0, "states_at_fermi_level_with_spin_orbit_per_eV_per_atom": 0.44, "dimensions_of_bonding": 3, "is_polar": false, "nearest_neighbours_Å": {"Ga–Ga": 2.68, "Au–Ga": 2.69, "Ca–Au": 3.06}, "neighbours": {"Ca": "5 Au (4 at 3.06 to 3.21 and 1 at 3.62 Å), 8 Ga at 3.09 to 3.44 Å and 3 Ca (2 at 3.63 and 1 at 3.79 Å)", "Au": "5 Ga (3 at 2.69 and 2 at 2.77 Å), 5 Ca (4 at 3.06 to 3.21 and 1 at 3.62 Å) and 1 Au at 3.36 Å", "Ga1": "2 Ga at 2.68 Å, 4 Au at 2.77 Å and 6 Ca (2 at 3.32 and 4 at 3.44 Å)", "Ga2": "2 Ga at 2.68 Å, 3 Au at 2.69 Å and 5 Ca (2 at 3.09, 2 at 3.30 and 1 at 3.43 Å)"}, "lowest_mixture_of_other_formulas": [{"formula": "CaAuGa", "space_group": "Imm2", "share_of_atoms": 0.643, "formation_energy_eV_per_atom": -0.776, "structure_is_by_analogy": true}, {"formula": "CaAuGa3", "space_group": "Cmcm", "share_of_atoms": 0.357, "formation_energy_eV_per_atom": -0.56, "structure_is_by_analogy": true}], "energy_above_that_mixture_meV_per_atom": 97}, "notes_on_the_results": {"notes": ["The CaAuGa in the mixture lies 7 meV per atom below a measured form, which is in space group Pnma (COD 1510615).", "No moments survive from a start with parallel spins."]}, "run_times": {"relaxation_and_ground_state": ["The learned potential PET-MAD, first guess at the structure, which DFT may not use (7 atoms): 11 s on 4 vCPUs (AMD EPYC).", "Our DFT code, r²SCAN single point, 3 runs (7 atoms): from 9 s (240 k-points, light settings) to 19 s (60 k-points, spin-polarised) on 4 vCPUs (Intel Xeon), summing to 44 s.", "Our DFT code, r²SCAN single point (7 atoms, 672 k-points): 7 s on 16 vCPUs (AMD EPYC).", "Our DFT code, r²SCAN relaxation, 2 runs (7 atoms): 12 s (672 k-points, 4 steps) and 13 s (288 k-points, 6 steps) on 16 vCPUs.", "Our DFT code, r²SCAN single point with band energies (7 atoms, 300 k-points, bands at 424 k-points): 12 s on 16 vCPUs (AMD EPYC).", "Our DFT code, r²SCAN single point with density of states (7 atoms, 135 k-points, 1,080-point k-mesh for the density of states): 5 s on 16 vCPUs (AMD EPYC).", "Our DFT code, r²SCAN+SOC single point with density of states (7 atoms, 135 k-points, 1,080-point k-mesh for the density of states): 22 s on 16 vCPUs (AMD EPYC).", "Together these used 23 vCPU-minutes."]}}